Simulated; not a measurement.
{"formula": "YMgPt2", "space_group": "P4/mmm", "property": "optical response and colour of a metal", "method": {"name": "r²SCAN", "program": "dft", "known_error": "In our tests on 21 metals, its reflectance near 633 nm missed the measured one by 4 percentage points in the median, but by 19 to 28 in copper, TiN and AuAl₂, and in an earlier test by 38 in VN."}, "notes": ["The spectrum is that of independent particles, without local fields or spin–orbit coupling. The free electrons' damping isn't calculated, but taken as 0.1 eV. The transitions between bands are smeared by 0.1 eV, and their lifetimes, which would smooth peaks and dips, are left out.", "A reflectance is a flat surface's at normal incidence, and the colour is that of its mirror reflection in daylight. They and ε are means over polarisations. The film is free-standing and has that mean ε, and the sunlight is AM1.5G. The sphere is far smaller than the wavelength, and a value for a range is a mean over photon energy.", "The lowest plasmon is taken as the first energy at which ε₁ rises through zero with an ε₂ under 2, or under 5 if that zero is sharp. The strongest peak of energy loss can lie far higher. Over 8 eV ε₁ often grazes zero, so the plasmon can be many eV wide, and another zero could have counted. Its energy hasn't been tested against measurement."], "structure": {"cell": {"a": 3.397, "c": 6.409}, "sites": [["Y", "1a", 0, 0, 0], ["Mg", "1b", 0, 0, 0.5], ["Pt", "2h", 0.5, 0.5, 0.2742]], "relaxed_in": "r²SCAN", "starting_structure": "a calculated one from the Alexandria database"}, "values": {"unscreened_plasma_energy_of_free_electrons_eV": 6.34, "least_unscreened_plasma_energy_over_polarisations_eV": 6.12, "polarisation_of_plasmon_and_onset": "none, as they are those of the mean ε", "lowest_plasmon_eV": 10.21, "interband_onset_eV": null, "reflectance_percent": {"450 nm": 55, "550 nm": 66, "633 nm": 70, "650 nm": 70}, "permittivity_at_633_nm": {"ε1": -12, "ε2": 17}, "interband_ε2": {"0.5 eV": 44, "0.75 eV": 37, "1 eV": 24, "1.25 eV": 18, "1.5 eV": 19, "2 eV": 15, "3 eV": 6.1, "5 eV": 7.4}, "plasmonic_quality_−ε1/ε2_at_633_nm": 0.71, "colour_CIELAB": {"L*": 85, "a*": 0, "b*": 10, "C*": 10}, "sunlight_absorbed_by_an_opaque_piece_percent": 32, "daylight_through_a_10_nm_film_percent": 31, "width_of_hyperbolic_range_eV": 0.0, "absorption_of_a_small_sphere_in_water_um2_per_um3": {"400 to 700 nm": 27, "700 to 1350 nm": 4.4}, "mean_interband_ε2_from_800_to_2500_nm": 27}, "ground_state": {"method": "r²SCAN", "program": "dft", "energy_above_hull_meV_per_atom": 62, "magnetic_order": "none"}, "notes_on_the_results": {"notes": ["The free electrons' plasma energy is 6.34 eV (6.1 across c and 6.8 along c). The mean ε₁ first rises through zero at 3.43 eV, but with an ε₂ of 5.9 that is too damped to count as a plasmon. The lowest zero that is sharp, or has little loss, is the plasmon at 10.21 eV.", "Up to 8 eV, the mean ε₂ of the transitions between bands has a local peak of 8.3 at 5.9 eV. It is already over 1 at 0.3 eV, the lowest energy that is looked at, so no onset is given. A clear window, in which it stays under 1 just above the plasmon, is looked for only where the plasmon lies under 5 eV.", "At 633 nm, depending on the polarisation, it reflects 67% across c and 76% along c, a contrast of 9 points.", "Between 0.5 and 5 eV, a small sphere of it in water absorbs with its most prominent peak at 3.13 eV, where its cross-section for each volume is 53 μm² per μm³ and ε is −2.5 + 6.0i for the polarisation that absorbs most. The sphere's plasmon needs ε₁ near −3.5 and a small ε₂.", "From 4.90 eV to 5.85 eV, ε₁ is negative for one polarisation and positive for another, and that is the widest of several such stretches. But to count as hyperbolic it has to be larger in size than ε₂ in both, and no such range is 0.05 eV wide. Within that stretch it comes nearest at 5.36 eV, where ε is −1.0 + 6.8i across c and 3.0 + 8.5i along c."]}, "run_times": {"this_property": ["r²SCAN single point with independent-particle optics (4 atoms, 810 k-points, 405-point k-mesh for the optics, 68 bands, k·p interpolation between the k-points): 31 s on 4 vCPUs (AMD EPYC)."]}}